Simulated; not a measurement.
{"material": "I4/mcm CuAl₂(110) on R-3m B₁₃C₂(0001)", "family": "joints between two conductors", "design": {"substrate": "B13C2", "film": "CuAl2", "fit": 1}, "method": "One abrupt interface between two stoichiometric slabs in vacuum, at 0 K, with the film strained to the substrate. Indices are on the axes of each space group's standard setting. Each crystal was relaxed beforehand in r²SCAN+rVV10 in VASP. The learned potential PET-MAD ranked its faces and endings, and with D3 chose the arrangement, and but for magnetic metals and some other magnets set the film's thinning and inner displacements and each slab's far face, which DFT holds as they are. r²SCAN+rVV10 in our DFT code (PAW, 480 eV, dipole correction) relaxed up to 6 Å on each side of the interface, and the same atoms of each slab alone, for up to three pairs of endings. The values are those of the pair with the highest work of separation less the cost of its two cuts, which is the potential's less what the bare slabs gain in DFT.", "check_against_measurements": {"summary": "The works were compared with published values for 30 pairs. The 6 pairs of solid elements, whose values rest on estimated surface energies, were 0.27 J/m² off (root mean square), but the 24 of a metal on a carbide, nitride or boride, mostly measured as liquid drops and then raised by 28% (the median by which the solid metals' calculated surface energies exceed their liquids' measured surface tensions), were 1.3 J/m² too high on average, and their differences hardly beat predicting none (1.15 against 1.26 J/m²). The work functions of 41 faces, nearly all of elements, were 0.31 eV off, and 0.11 eV too low on average. Works between other compounds, and the distance, are unchecked. About a fifth of the library was added after this comparison: most of its magnets, ordered alloys and semimetals, every crystal of over 24 atoms, and those with Pr, Nd or a noble gas.", "properties": {"work of separation": {"bar": "missed, with an error in a change of 1.18 J/m², against a bar of 0.45 and 1.44 for predicting no change", "least_change_taken_as_resolved": "1.45 J/m²"}, "contact potential": {"bar": "missed, with an error in a change of 0.41 eV, against a bar of 0.30 and 0.82 for predicting no change", "least_change_taken_as_resolved": "0.45 eV"}}}, "warnings": ["Nothing tests how far the two crystals would react in time, or whether this interface could be grown. Other faces, endings or oxygen contents can give very different values."], "substrate": {"formula": "B13C2", "space_group": "R-3m", "lattice_lengths_A": [5.644, 5.644, 12.078], "face": "(0001)", "cells_in_the_ending": 1, "outer_planes_before_relaxing": "B₃, B₃C at 1.0 Å, B₃C at 1.7 Å, B₃ at 2.7 Å", "on_the_relaxed_bare_face": "each element's outermost atom lies at a depth of 0.0 Å for B and 0.8 Å for C", "bare_work_function_eV": 4.99}, "film": {"formula": "CuAl2", "space_group": "I4/mcm", "lattice_lengths_A": [5.99, 5.99, 4.791], "face": "(110)", "cells_in_the_ending": 1, "outer_planes_before_relaxing": "Al₂, Al at 1.3 Å, Cu₂ at 2.1 Å, Al at 2.9 Å", "on_the_relaxed_bare_face": "each element's outermost atom lies at a depth of 0.0 Å for Al and 2.1 Å for Cu", "note": "The lattice lengths are the unstrained crystal's, and the bare levels the strained film's.", "bare_work_function_eV": 4.55}, "fit": "4 cells of CuAl₂(110) on 3 of B₁₃C₂(0001), with [1-11] along [1-100], in 82.8 Å² and 207 atoms; the film is strained by +2.0% and −0.1% in the plane and −0.7% along its normal", "values": {"work_of_separation_J_per_m2": 2.99, "shortest_distance_across_A": 2.1, "contact_potential_eV": -0.43}, "standard_errors": {"work_of_separation_J_per_m2": 0.04, "contact_potential_eV": 0.09, "shortest_distance_across_A": 0.01}, "definitions": {"work_of_separation_J_per_m2": "The energy to part the interface into two relaxed slabs, with the film still strained.", "shortest_distance_across_A": "The shortest distance between an atom of the substrate and one of the film.", "contact_potential_eV": "The film's work function less the substrate's, on the bare faces that join.", "standard_errors": "Rough allowances for tied endings, a field in a slab, charge in r²SCAN's bands or a semimetal's gap on the k-mesh. They aren't statistical, and leave out the method's own error."}, "search": ["the learned potential PET-MAD, with D3's dispersion, relaxed 48 placings of 6 pairs of endings, and has a work of separation of 3.33 J/m² for this one", "B₁₃C₂ ends, before relaxing and in one cell of its face, in B₃, B₃C at 1.0 Å, B₃C at 1.7 Å, B₃ at 2.7 Å", "CuAl₂ ends, before relaxing and in one cell of its face, in Al₂, Al at 1.3 Å, Cu₂ at 2.1 Å, Al at 2.9 Å"], "other_endings": ["in the same DFT with B₁₃C₂ ending in B, B₃ at 0.6 Å, B₃C at 1.6 Å, B₃C at 2.4 Å, which ranks 0.07 J/m² behind: contact potential −0.61 eV and work of separation 2.92 J/m², with a bare work function of 5.16 eV for B₁₃C₂ and Al–B nearest across (its joined cell's furthest atom, of B, moved 1.23 Å; less sure, for a rearranged joined cell and a rearranged bare slab)", "in the same DFT with CuAl₂ ending in Al, Cu₂ at 0.8 Å, Al at 1.5 Å, Al₂ at 2.9 Å, which ranks 0.31 J/m² behind: contact potential −0.50 eV and work of separation 2.69 J/m², with a bare work function of 4.49 eV for CuAl₂ and Cu–B nearest across (its joined cell's furthest atom, of Al, moved 0.81 Å)", "another pair of endings ties with the first, in this ranking or in the potential's alone, so its values could have come first"], "bonding": "shortest distance across 2.10 Å (Al–B, the film's atom first); contacts within 1.17 times their covalent radii and 0.7 Å of both atoms' shortest: Al–B 20.5 per nm² at 2.10–2.40 Å, Al–C 7.2 per nm² at 2.16–2.25 Å", "structure": {"cell_A": [[0.0, 9.776, 0.0], [-8.466, -4.888, 0.0], [0.0, 0.0, 38.4]], "symbols": "B B B B C B B B B B B C B B B B B B B C B B B B B B C B B B B B B B C B B B B B B C B B B B B B B C B B B B B B C B B B B B B B C B B B B B B C B B B B B B B C B B B B B B C B B B B B B B C B B B B B B C B B B B B B B C B B B B B B C B B B B B B B C B B B B B B C B B B Al Cu Cu Al Al Al Al Cu Cu Al Al Al Al Cu Cu Al Al Al Al Cu Cu Al Al Al Al Cu Cu Al Al Al Al Cu Cu Al Al Al Al Cu Cu Al Al Al Al Cu Cu Al Al Al Al Cu Cu Al Al Al Al Cu Cu Al Al Al Al Cu Cu Al Al Al Al Cu Cu Al Al Al", "substrate_atoms": 135, "positions_from_the_learned_potential_A": [[-4.65, -0.58, 7.5], [-5.84, 4.37, 7.96], [-6.7, 2.87, 7.96], [-5.04, 2.91, 8.03], [-5.66, 0.01, 8.48], [-5.77, 1.58, 8.84], [-4.25, 4.2, 8.84], [-7.2, 4.15, 9.21], [-2.85, 0.11, 9.63], [-1.52, 2.41, 9.63], [-4.26, 2.46, 9.47], [-2.93, 1.69, 9.87], [-5.68, 2.2, 10.59], [-4.74, 3.82, 10.59], [-6.54, 3.78, 10.69], [-2.92, 1.7, 11.31], [-5.64, 1.03, 11.94], [-3.71, 4.37, 11.94], [-7.57, 4.37, 11.94], [-2.82, 1.63, 12.73], [-2.82, 3.21, 13.0], [-4.19, 0.84, 13.0], [-1.45, 0.84, 13.0], [-5.64, 1.68, 13.61], [-4.28, 4.05, 13.61], [-7.01, 4.05, 13.61], [-5.64, 3.26, 13.88], [-2.82, 3.84, 14.69], [-4.74, 0.52, 14.69], [-0.91, 0.52, 14.68], [-5.63, 3.26, 15.3], [-2.82, 2.68, 16.0], [-3.73, 1.11, 15.99], [-1.91, 1.11, 16.0], [-5.62, 3.25, 16.74], [-5.63, 4.83, 17.03], [-7.0, 2.46, 17.02], [-4.26, 2.46, 17.03], [-2.82, 3.31, 17.69], [-4.28, 0.79, 17.69], [-1.36, 0.79, 17.69], [-5.61, 0.02, 18.16], [-2.84, 0.56, 18.74], [-1.89, 2.17, 18.76], [-3.76, 2.15, 18.74], [-7.47, 4.3, 7.5], [-0.19, 4.37, 7.96], [-1.06, 2.87, 7.96], [-7.86, -1.98, 8.03], [-0.02, 0.01, 8.48], [-0.12, 1.58, 8.84], [-7.07, -0.68, 8.84], [-1.55, 4.15, 9.21], [-5.67, 5.0, 9.63], [-4.35, -2.48, 9.63], [-7.09, -2.43, 9.47], [-5.75, -3.2, 9.87], [-0.04, 2.2, 10.59], [-7.56, -1.07, 10.59], [-0.89, 3.78, 10.69], [-5.74, -3.19, 11.31], [0.0, 1.03, 11.94], [-6.54, -0.52, 11.94], [-1.93, 4.37, 11.94], [-5.64, -3.26, 12.73], [-5.64, -1.68, 13.0], [-7.01, -4.05, 13.0], [-4.28, 5.73, 13.0], [0.0, 1.68, 13.61], [-7.1, -0.84, 13.61], [-1.37, 4.05, 13.61], [0.0, 3.26, 13.88], [-5.65, -1.05, 14.68], [-7.56, 5.41, 14.68], [-3.73, 5.41, 14.67], [-0.01, 3.26, 15.3], [-5.65, -2.19, 16.0], [-6.55, 5.98, 16.0], [-4.72, 6.0, 15.99], [-0.01, 3.25, 16.75], [-0.0, 4.84, 17.04], [-1.38, 2.46, 17.04], [-7.1, -2.42, 17.04], [-5.67, -1.55, 17.7], [-7.11, 5.63, 17.68], [-4.14, 5.68, 17.67], [-0.03, 0.02, 18.12], [-5.58, 5.48, 18.65], [-4.76, -2.72, 18.65], [-6.54, -2.78, 18.66], [-1.83, 4.3, 7.5], [-3.02, -0.52, 7.96], [-3.88, -2.02, 7.96], [-2.21, 7.8, 8.03], [-2.84, 4.9, 8.48], [-2.94, 6.46, 8.84], [-1.43, -0.68, 8.84], [-4.37, -0.73, 9.21], [-0.03, 5.0, 9.63], [-7.17, 2.41, 9.63], [-1.44, 7.35, 9.47], [-0.1, 6.58, 9.87], [-2.86, 7.08, 10.59], [-1.92, -1.07, 10.59], [-3.72, -1.11, 10.69], [-0.1, 6.59, 11.31], [-2.82, 5.92, 11.94], [-0.89, -0.52, 11.94], [-4.75, -0.52, 11.94], [0.0, 6.52, 12.73], [0.0, 8.1, 13.0], [-1.37, 5.73, 13.0], [-7.1, 0.84, 13.0], [-2.82, 6.57, 13.61], [-1.45, -0.84, 13.61], [-4.19, -0.84, 13.61], [-2.82, -1.63, 13.88], [-8.46, 3.84, 14.68], [-1.91, 5.42, 14.68], [-6.55, 0.52, 14.68], [-2.82, -1.59, 15.3], [-8.45, 2.69, 15.99], [-0.92, 6.0, 16.0], [-7.55, 1.09, 16.0], [-2.82, -1.6, 16.74], [-2.82, -0.03, 17.03], [-4.19, -2.41, 17.02], [-1.46, 7.38, 17.02], [-8.43, 3.35, 17.67], [-1.5, 5.7, 17.69], [-7.0, 0.75, 17.71], [-2.82, 4.85, 18.12], [-0.04, 5.5, 18.66], [-7.55, 2.13, 18.65], [-0.87, 7.09, 18.65], [-4.9, 0.44, 30.9], [-7.02, 1.66, 30.5], [-4.9, 2.88, 30.5], [-7.02, -0.79, 29.82], [-5.59, 1.63, 28.41], [-4.21, -0.76, 28.41], [-7.01, -0.78, 27.07], [-4.9, 2.88, 26.34], [-7.01, 1.66, 26.34], [-4.9, 0.44, 25.59], [-7.7, 0.39, 24.32], [-6.34, -1.97, 24.32], [-4.71, 0.55, 22.85], [-6.91, 1.61, 22.23], [-4.86, 2.88, 21.98], [-7.04, -0.8, 21.87], [-5.79, 1.54, 19.77], [-4.39, -0.89, 19.75], [-4.9, 5.33, 30.9], [-7.02, -3.23, 30.5], [-4.9, -2.01, 30.5], [-7.02, 4.1, 29.82], [-5.59, 6.52, 28.41], [-4.21, 4.13, 28.41], [-7.01, 4.1, 27.07], [-4.9, -2.01, 26.34], [-7.01, -3.23, 26.34], [-4.9, 5.32, 25.59], [-7.73, 5.25, 24.28], [-6.29, 2.91, 24.27], [-4.87, 5.27, 22.97], [-7.11, -3.23, 22.28], [-4.89, -1.88, 22.22], [-7.01, 4.08, 21.78], [-5.56, 6.43, 20.53], [-4.14, 4.18, 19.68], [-0.67, 2.88, 30.9], [-2.78, 4.1, 30.5], [-0.66, 5.32, 30.5], [-2.78, 1.66, 29.82], [-1.36, 4.08, 28.41], [-8.44, -3.2, 28.41], [-2.78, 1.66, 27.07], [-0.66, 5.33, 26.34], [-2.78, 4.1, 26.34], [-0.66, 2.88, 25.59], [-3.46, 2.85, 24.2], [-2.09, 0.48, 24.2], [-0.83, 2.79, 22.85], [-2.81, 4.09, 21.86], [-0.72, 5.25, 22.29], [-2.75, 1.69, 21.05], [-1.49, 4.29, 19.7], [-8.31, -3.42, 19.71], [-0.67, 7.77, 30.9], [-2.78, -0.79, 30.5], [-0.66, 0.44, 30.5], [-2.78, 6.55, 29.82], [-1.36, 8.97, 28.41], [-8.44, 1.68, 28.41], [-2.78, 6.55, 27.07], [-0.66, 0.44, 26.34], [-2.78, -0.78, 26.34], [-0.66, 7.77, 25.59], [-3.46, 7.78, 24.27], [-2.16, 5.36, 24.28], [-0.71, 7.83, 22.96], [-2.76, -0.75, 21.97], [-0.69, 0.42, 21.86], [-2.8, 6.56, 21.78], [-1.28, 8.99, 19.67], [-0.05, 6.63, 20.53]], "relaxed_positions_A": [[-4.65, -0.58, 7.5], [-5.84, 4.37, 7.96], [-6.7, 2.87, 7.96], [-5.04, 2.91, 8.03], [-5.66, 0.01, 8.48], [-5.77, 1.58, 8.84], [-4.25, 4.2, 8.84], [-7.2, 4.15, 9.21], [-2.85, 0.11, 9.63], [-1.52, 2.41, 9.63], [-4.26, 2.46, 9.47], [-2.93, 1.69, 9.87], [-5.68, 2.2, 10.59], [-4.74, 3.82, 10.59], [-6.54, 3.78, 10.69], [-2.92, 1.7, 11.31], [-5.64, 1.03, 11.94], [-3.71, 4.37, 11.94], [-7.57, 4.37, 11.94], [-2.82, 1.63, 12.73], [-2.82, 3.21, 13.0], [-4.19, 0.84, 13.0], [-1.45, 0.84, 13.0], [-5.64, 1.68, 13.61], [-4.28, 4.05, 13.61], [-7.01, 4.05, 13.61], [-5.64, 3.26, 13.88], [-2.82, 3.85, 14.68], [-4.75, 0.52, 14.68], [-0.91, 0.52, 14.68], [-5.64, 3.25, 15.3], [-2.83, 2.68, 15.97], [-3.74, 1.1, 15.96], [-1.92, 1.1, 15.97], [-5.64, 3.25, 16.75], [-5.63, 4.83, 17.04], [-7.01, 2.46, 17.04], [-4.28, 2.46, 17.01], [-2.83, 3.31, 17.67], [-4.3, 0.79, 17.67], [-1.37, 0.79, 17.67], [-5.63, 0.02, 18.17], [-2.86, 0.58, 18.7], [-1.94, 2.14, 18.74], [-3.76, 2.14, 18.69], [-7.47, 4.3, 7.5], [-0.19, 4.37, 7.96], [-1.06, 2.87, 7.96], [-7.86, -1.98, 8.03], [-0.02, 0.01, 8.48], [-0.12, 1.58, 8.84], [-7.07, -0.68, 8.84], [-1.55, 4.15, 9.21], [-5.67, 5.0, 9.63], [-4.35, -2.48, 9.63], [-7.09, -2.43, 9.47], [-5.75, -3.2, 9.87], [-0.04, 2.2, 10.59], [-7.56, -1.07, 10.59], [-0.89, 3.78, 10.69], [-5.74, -3.19, 11.31], [0.0, 1.03, 11.94], [-6.54, -0.52, 11.94], [-1.93, 4.37, 11.94], [-5.64, -3.26, 12.73], [-5.64, -1.68, 13.0], [-7.01, -4.05, 13.0], [-4.28, 5.73, 13.0], [0.0, 1.68, 13.61], [-7.1, -0.84, 13.61], [-1.37, 4.05, 13.61], [0.0, 3.26, 13.88], [-5.65, -1.04, 14.68], [-7.56, 5.41, 14.68], [-3.73, 5.42, 14.68], [-0.02, 3.25, 15.3], [-5.66, -2.18, 16.0], [-6.57, 5.98, 16.0], [-4.72, 5.99, 15.99], [-0.03, 3.25, 16.76], [-0.02, 4.83, 17.05], [-1.39, 2.46, 17.04], [-7.12, -2.43, 17.05], [-5.69, -1.54, 17.7], [-7.12, 5.63, 17.69], [-4.15, 5.69, 17.69], [-0.04, 0.02, 18.14], [-5.6, 5.48, 18.66], [-4.78, -2.71, 18.65], [-6.55, -2.78, 18.68], [-1.83, 4.3, 7.5], [-3.02, -0.52, 7.96], [-3.88, -2.02, 7.96], [-2.21, 7.8, 8.03], [-2.84, 4.9, 8.48], [-2.94, 6.46, 8.84], [-1.43, -0.68, 8.84], [-4.37, -0.73, 9.21], [-0.03, 5.0, 9.63], [-7.17, 2.41, 9.63], [-1.44, 7.35, 9.47], [-0.1, 6.58, 9.87], [-2.86, 7.08, 10.59], [-1.92, -1.07, 10.59], [-3.72, -1.11, 10.69], [-0.1, 6.59, 11.31], [-2.82, 5.92, 11.94], [-0.89, -0.52, 11.94], [-4.75, -0.52, 11.94], [0.0, 6.52, 12.73], [0.0, 8.1, 13.0], [-1.37, 5.73, 13.0], [-7.1, 0.84, 13.0], [-2.82, 6.57, 13.61], [-1.45, -0.84, 13.61], [-4.19, -0.84, 13.61], [-2.82, -1.63, 13.88], [-8.47, 3.84, 14.68], [-1.92, 5.41, 14.68], [-6.56, 0.52, 14.68], [-2.83, -1.61, 15.3], [-8.47, 2.69, 15.99], [-0.93, 5.99, 16.0], [-7.54, 1.09, 15.99], [-2.83, -1.61, 16.75], [-2.84, -0.03, 17.02], [-4.2, -2.4, 17.04], [-1.47, 7.38, 17.04], [-8.44, 3.35, 17.68], [-1.51, 5.69, 17.69], [-7.01, 0.75, 17.71], [-2.83, 4.85, 18.14], [-0.04, 5.5, 18.67], [-7.56, 2.12, 18.65], [-0.89, 7.08, 18.66], [-4.87, 0.42, 30.88], [-6.99, 1.64, 30.49], [-4.87, 2.86, 30.49], [-6.99, -0.8, 29.8], [-5.57, 1.62, 28.39], [-4.18, -0.77, 28.39], [-6.99, -0.8, 27.06], [-4.87, 2.87, 26.32], [-6.99, 1.64, 26.32], [-4.87, 0.42, 25.57], [-7.68, 0.37, 24.31], [-6.31, -1.95, 24.32], [-4.68, 0.54, 22.83], [-6.87, 1.61, 22.23], [-4.83, 2.88, 22.0], [-6.97, -0.79, 21.84], [-5.76, 1.57, 19.77], [-4.35, -0.88, 19.78], [-4.87, 5.31, 30.88], [-6.99, -3.25, 30.49], [-4.87, -2.02, 30.49], [-6.99, 4.09, 29.8], [-5.57, 6.51, 28.39], [-4.18, 4.11, 28.39], [-6.99, 4.09, 27.06], [-4.87, -2.02, 26.32], [-6.99, -3.24, 26.32], [-4.87, 5.31, 25.57], [-7.73, 5.24, 24.27], [-6.28, 2.91, 24.28], [-4.8, 5.27, 22.98], [-7.05, -3.23, 22.28], [-4.85, -1.89, 22.23], [-6.95, 4.09, 21.76], [-5.5, 6.41, 20.54], [-4.16, 4.14, 19.71], [-0.64, 2.87, 30.88], [-2.76, 4.09, 30.49], [-0.64, 5.31, 30.49], [-2.76, 1.64, 29.8], [-1.33, 4.06, 28.39], [-8.42, -3.22, 28.39], [-2.75, 1.64, 27.06], [-0.64, 5.31, 26.32], [-2.75, 4.09, 26.32], [-0.64, 2.87, 25.57], [-3.43, 2.83, 24.19], [-2.07, 0.49, 24.2], [-0.75, 2.81, 22.88], [-2.76, 4.09, 21.92], [-0.66, 5.25, 22.24], [-2.68, 1.69, 21.12], [-1.47, 4.28, 19.73], [-8.32, -3.41, 19.73], [-0.64, 7.75, 30.88], [-2.76, -0.8, 30.49], [-0.64, 0.42, 30.49], [-2.76, 6.53, 29.8], [-1.33, 8.95, 28.39], [-8.42, 1.67, 28.39], [-2.75, 6.53, 27.06], [-0.64, 0.42, 26.32], [-2.75, -0.8, 26.32], [-0.64, 7.75, 25.57], [-3.42, 7.74, 24.27], [-2.11, 5.33, 24.26], [-0.65, 7.83, 22.99], [-2.72, -0.76, 22.03], [-0.64, 0.43, 21.9], [-2.74, 6.57, 21.76], [-1.32, 9.0, 19.71], [-0.02, 6.7, 20.54]], "largest_force_eV_per_A": 0.019}, "run_times": ["structure search with the learned potential PET-MAD and D3 (207 atoms): 810 s on 16 vCPUs (AMD EPYC).", "r²SCAN+rVV10 relaxation of a slab in our DFT code, 7 runs (72 to 207 atoms): 45 to 736 s each on 16 vCPUs (AMD EPYC, Intel Xeon).", "r²SCAN+rVV10 single point of a slab in our DFT code, 7 runs (72 to 207 atoms): 61 to 313 s each on 16 vCPUs (AMD EPYC)."]}